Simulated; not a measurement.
{"what": "Modifying a surface, as before an etch: O replaced by 2 Cl, on a rearranged form of bare monoclinic HfO₂(001)", "coverage": "3 exchanges in the cell, which is 2.8 per nm², or 3/4 for each (1×1) cell of the unreconstructed face", "series": "The coverage changes, through 1, 3 and 6 in the cell.", "method": "Plane-wave PAW DFT in our DFT code, with a smooth cutoff centred on 570 eV, a Γ-centred 2×2 mesh, a dipole correction, and Gaussian smearing of 0.02 eV, extrapolated to zero. Slabs and gases were relaxed in r²SCAN+rVV10. RPBE, rev-vdW-DF2 and HSE06 are single points on the r²SCAN+rVV10 structures and lattice, and of those only rev-vdW-DF2 has dispersion. The cell keeps the untreated lattice, so a modified layer can be strained. Energies have no zero-point, thermal or spin–orbit terms, and none is a barrier. Each slab's energy had a search for lower electronic states, spin-polarised ones included (a lighter one in HSE06). Each gas is the lowest of a few shapes, in each functional's own lowest spin, which needn't be the measured ground state.", "starting_surface": "Hf₃₂O₆₄, over 105.5 Å². The slab was cut from the bulk crystal, with 4 trilayers, of which the lowest is held. Its back is bare and relaxed. All that, and any count in its name, describes the surface as it was first made. A further search with nothing added, on learned potentials and then in DFT, found a rearranged form, which is the start here. Its energy against the first, in eV a cell, is -0.35 in r²SCAN+rVV10, -0.07 in RPBE and -0.15 in rev-vdW-DF2. Back bonds broken: 2 Hf–O. New ones: 2 Hf–O. A real surface needn't have this form.", "search": "Basin hopping with short anneals, on the learned potentials PET-MAD-XS and PET-MAD-S (1.6), which have no spin, tried 6,129 structures, with the added atoms on the surface, in its bonds and beneath it. From the lowest, 400 more were tried on another learned potential. The lowest from a search that began on the surface as it was first made was a start and a candidate too. The lowest structures on like materials, at a neighbouring coverage (after a further search) and with other added elements were also tried here, first on a learned potential. The surface's own atoms could move, but none was added or lost beyond the exchange, which fixes only the net composition. A structure didn't count if a molecule had come off, if two like added atoms had bonded, if one lay among the held atoms, or if it stood over 6 Å above the starting top. DFT calculated 21 of them and relaxed 16, with PET-MAD-S choosing the optimiser's steps. The lowest in this cell needn't be the real surface's form, nor one that it can reach.", "known_errors": "This surface's values haven't been checked against measurements. On elemental metals, r²SCAN+rVV10 overbound 14 measured adatoms by a mean 12% of their bonds (0.41 eV), and RPBE erred by 5%. Against nine measured enthalpies of reactions among main-group gases, the bare electronic energies were off by a mean 2% (0.16 eV) in r²SCAN+rVV10, 8% in RPBE, 5% in rev-vdW-DF2 and 2% in HSE06. Against four of tungsten's fluorides, which also lack spin–orbit coupling, r²SCAN+rVV10 overbound by a mean 7% (0.9 eV). Removal energies haven't been checked against measurements, and aren't etch rates. They can jump by several eV between coverages, with how well the hole heals. Of about 1,600 whose remaining atoms another calculation also reached, a fifth were over 10% lower with the rest in its lowest known form. RPBE's removal energies can be far below the others'. In one test each on Si, TiN and HfO₂, relaxing the slabs in RPBE at its own volume raised them by 1, 5 and 19% (up to 0.65 eV), which closed under a fifth of that difference. A second search, twice as hard and from another seed, ended over 0.05 eV a cell above or below the first in 3 of 78 plain overlayers, and in 33 of 76 rebuilt layers. Those 33 differed by a median 3% of the mean reaction energy (0.04 eV), and four by over 10%. On the same structures and one k-point, VASP differed from our DFT code by a mean 0.7% in both 173 reaction energies (0.01 eV) and 100 removal energies (0.03 eV). Lower structures can still have been missed. A rebuilt layer's shift of levels depends on the structure that its search ended in, which all the methods share. In 76 such layers a second search moved it by a mean 22% (0.24 eV) in r²SCAN+rVV10, and by up to 2 eV, with a change of sign. It moved 78 plain overlayers' shifts by a mean 4%, and seven of those by 0.05 to 0.5 eV.", "lowest_structure_in_r²SCAN+rVV10": "Back bonds broken in the cell, besides those of the atoms that were exchanged: 4. Added atoms that lie beneath a neighbour: 0. Atoms other than H, N, O, S and halogens that lie over 1.2 Å from the starting places that they best match: 1 Hf (up to 1.8 Å). New bonds among the surface's own atoms: 3 Hf–O. These changes count from the rearranged start. Of the back bonds of the surface as it was first made it breaks fewer (2), so some may only undo that rearrangement.", "reaction_energies_eV (negative is downhill)": [{"reaction": "O(surface) + 2 HCl(g) → 2 Cl(surface) + H₂O(g)", "mean_from_the_starting_surface": {"r²SCAN+rVV10": -2.0, "RPBE": -1.08, "rev-vdW-DF2": -1.73, "HSE06": -1.64}, "methods_on_its_sign": "they agree", "mean_from_1_to_3_in_the_cell": {"r²SCAN+rVV10": -1.49, "RPBE": -0.58, "rev-vdW-DF2": -1.24, "HSE06": -1.17}}, {"reaction": "O(surface) + Cl₂(g) → 2 Cl(surface) + 1/2 O₂(g)", "mean_from_the_starting_surface": {"r²SCAN+rVV10": -1.43, "RPBE": -0.53, "rev-vdW-DF2": -1.03, "HSE06": -0.98}, "methods_on_its_sign": "they agree"}], "taking_off_an_atom": {"about": "The energy to take one atom of the surface into the gas, alone or with ligands from within 5 Å. PET-MAD-S ranked up to 12 unlike atoms that have enough within that reach, mostly with only their own and the nearest others, and DFT relaxed what the easiest of those left behind. That had no further search, so each value is an upper bound on its reaction's energy in this cell. A lone atom was taken from a modified site. Bonds and moves are net changes, since a like atom can drop into the hole. Only these products were tried.", "from_this_surface": [{"leaves_as": "HfCl₄(g)", "its_unpaired_electrons_in_r²SCAN+rVV10": 0, "energy_eV": {"r²SCAN+rVV10": 5.0, "RPBE": 1.96, "rev-vdW-DF2": 4.27, "HSE06": 3.62}, "methods_on_the_sign": "they agree", "bonds_cut": {"Hf–O": 3, "Hf–Cl": 5}, "net_bonds_gained_by_the_rest": {"Hf–O": 2}, "its_ligands": "It had 2 of its 4 ligands, and took 2 from other atoms.", "atoms_tried": 6, "largest_move_of_the_rest_Å": 1.54}]}, "the_modified_layer": {"about": "All in r²SCAN+rVV10, as means over each group. For the surface's own atoms, two numbers are the values before and after the modification. Bonds are judged by distance. A back bond joins two of the starting surface's atoms, other than H and terminal groups, and counts as broken once it's 25% longer or another atom has gone into it. ICOHP (more negative for a stronger covalent bond, and not a bond energy) and the bond order ICOBI come from our DFT code's own, still provisional projection, and compare only between bonds of the same elements. Bader's charges are left out where their basins are in doubt. Löwdin's depend on the projection, and show only trends.", "added_atoms": [{"atoms": "5 Cl, bonded to 2 Hf", "height_over_those_Å": 1.56, "Bader_charge_e": -0.69, "Löwdin_charge_e": -0.29, "Cl–Hf": {"length_Å": 2.615, "range_Å": [2.51, 2.88], "ICOHP_eV": -3.25, "ICOBI": 0.47}}, {"atoms": "1 Cl, bonded to 1 Hf", "height_over_those_Å": 2.27, "Bader_charge_e": -0.64, "Löwdin_charge_e": -0.31, "Cl–Hf": {"length_Å": 2.344, "ICOHP_eV": -5.79, "ICOBI": 0.99}}], "lowest_and_highest_added_atom_over_the_starting_top_Å": [0.12, 2.38], "mean_distance_to_the_nearest_like_added_atom_Å": {"Cl": 3.35}, "the_surface's_atoms": [{"atoms": "3 Hf, bonded to 1 Cl of the added atoms", "rise_Å": -0.12, "Bader_charge_e": [2.66, 2.67], "change_of_Löwdin_charge_e": -0.06, "back_bonds_an_atom": {"before": 6.0, "kept": 5.3, "lost_in_the_exchange": 0.7}, "kept_back_bonds": {"to": "O", "length_Å": [2.129, 2.097], "ICOHP_eV": [-4.77, -4.98], "ICOBI": [0.587, 0.603]}}, {"atoms": "4 Hf, bonded to 2 Cl of the added atoms", "rise_Å": 0.25, "Bader_charge_e": [2.65, 2.62], "change_of_Löwdin_charge_e": -0.1, "back_bonds_an_atom": {"before": 5.2, "kept": 3.2, "broken": 1.0, "lost_in_the_exchange": 1.0, "new": {"O": 0.8}}, "kept_back_bonds": {"to": "O", "length_Å": [2.113, 2.122], "ICOHP_eV": [-4.94, -5.05], "ICOBI": [0.612, 0.639]}}], "broken_back_bonds_in_the_cell": 4}, "levels_eV": {"about": "The edges are the highest filled and lowest empty levels on the mesh, from the vacuum over the top face. The whole slab's are often states of its untreated back, so the upper half's take only levels with a third or more of their weight above about the starting slab's middle, and can jump by 1 eV or more as a level crosses that share. They are a thin slab's, which may be surface states, and aren't the bulk's ionisation energy or electron affinity.", "edges": {"r²SCAN+rVV10": {"before": {"whole_slab": [-7.71, -3.46], "upper_half": [-8.09, -3.24]}, "after": {"whole_slab": [-7.81, -3.56], "upper_half": [-8.05, -3.46]}}, "HSE06": {"before": {"whole_slab": [-8.45, -3.1], "upper_half": [-8.83, -2.92]}, "after": {"whole_slab": [-8.53, -3.18], "upper_half": [-8.7, -3.07]}}}, "rise_of_the_vacuum_level_over_the_held_atoms'_potential": {"r²SCAN+rVV10": 0.1, "RPBE": 0.17, "rev-vdW-DF2": 0.08, "HSE06": 0.07}}, "other_structures": {"others_that_r²SCAN+rVV10_relaxed_to_within_0.01_to_0.2_eV_a_cell": 3, "some_with_other_sites_or_bonds (which needn't be the next lowest)": [{"r²SCAN+rVV10_energy_above_this_one_eV_a_cell": 0.43, "added_atoms": "3 Cl bonded to 1 Hf; 3 Cl bonded to 2 Hf. Broken bonds of the surface's own: 3. New ones: 3."}, {"r²SCAN+rVV10_energy_above_this_one_eV_a_cell": 0.67, "added_atoms": "6 Cl bonded to 2 Hf. Broken bonds of the surface's own: 0. New ones: 1."}]}, "structure": {"about": "Relaxed in r²SCAN+rVV10, in Cartesian Å, and without its 56 deepest atoms.", "cell": [[10.179, 0.0, 0.0], [0.0, 10.368, 0.0], [0.0, 0.0, 29.0]], "added": ["Cl 0.21 1.12 14.41", "Cl 3.22 3.76 12.72", "Cl 8.15 3.46 12.71", "Cl 7.78 6.97 12.54", "Cl 2.99 6.99 12.52", "Cl 7.82 0.25 12.15"], "others": ["Hf 0.20 0.52 12.14", "O 2.17 1.18 11.89", "O 0.80 9.11 11.85", "O 5.16 9.49 11.73", "O 0.54 4.40 11.38", "O 5.85 4.39 11.22", "Hf 8.99 5.27 11.03", "Hf 3.76 0.28 11.00", "Hf 4.20 5.30 10.99", "Hf 6.52 8.42 10.80", "Hf 1.67 2.95 10.71", "Hf 6.79 2.70 10.63", "Hf 1.58 7.86 10.56", "O 0.03 1.71 10.50", "O 5.06 1.67 10.43", "O 5.21 6.95 10.37", "O 10.14 6.78 10.36", "O 3.10 9.14 9.79", "O 8.36 3.84 9.75", "O 3.29 3.96 9.72", "O 8.12 8.97 9.59", "O 2.83 6.45 9.45", "O 7.89 6.29 9.44", "O 2.78 1.30 9.33", "O 7.74 1.37 9.29", "O 5.72 9.02 9.00", "O 0.79 8.72 8.88", "O 0.93 3.50 8.84", "O 5.99 3.47 8.83", "Hf 9.40 2.32 8.53", "Hf 9.26 7.56 8.51", "Hf 4.35 7.59 8.50", "Hf 4.32 2.37 8.41", "Hf 7.19 4.92 8.08", "Hf 7.21 10.16 8.08", "Hf 2.05 10.13 8.06", "Hf 2.07 4.97 8.05"]}, "run_times": ["r²SCAN+rVV10 relaxation of the starting surface in our DFT code, with other functionals' single points, 2 runs (96 atoms): 621 to 896 s each on 16 vCPUs (AMD EPYC).", "r²SCAN+rVV10 relaxations of a gas in our DFT code, with other functionals' single points, 5 runs (2 to 5 atoms): 93 to 800 s each on 8 vCPUs (AMD EPYC).", "relaxations with the treatment undone, on the learned potential PET-MAD-S (1.6): 121 s on 16 vCPUs (Intel Xeon).", "HSE06 single points in our DFT code, from r²SCAN+rVV10's states, 2 runs (96 to 99 atoms): 2,019 to 4,538 s each on 32 vCPUs (AMD EPYC 9755, Intel Xeon).", "basin hopping on the learned potentials PET-MAD-XS and PET-MAD-S (1.6), 3 runs (99 atoms): 1,598 to 1,946 s each on 16 vCPUs (AMD EPYC).", "random changes to structures, with no calculation, 2 runs: 7 to 8 s each on 4 vCPUs (AMD EPYC, Intel Xeon).", "relaxations with a learned potential, and not DFT, 5 runs (99 atoms): 2 to 27 s each on one shared H100.", "r²SCAN+rVV10 relaxations of a coverage's candidates in our DFT code, with other functionals' single points (99 atoms): 14,115 s on 16 vCPUs (Intel Xeon).", "r²SCAN+rVV10 relaxations of the surfaces that products leave behind, in our DFT code, with other functionals' single points (94 atoms): 866 s on 16 vCPUs (Intel Xeon 6975P-C)."]}